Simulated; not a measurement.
{"title": "Dissociative adsorption, on bare monoclinic ZrO₂(-111): Zr(NMe₂)₄ dissociates at its bond to NMe₂", "sort": "dissociative adsorption", "process": "Steps of this sort occur in chemical vapour and atomic layer deposition. These molecules and this surface are one of many combinations that were calculated for comparison, and need not be a working process.", "equation": "Zr(NMe₂)₄ → Zr(NMe₂)₃* + NMe₂*", "notation": "A star marks what is bound to the surface. NMe₂ is dimethylamido.", "surface": "bare monoclinic ZrO₂(-111)", "molecules": ["Zr(NMe₂)₄, tetrakis(dimethylamido)zirconium (TDMAZ)"], "series": [{"series": "on several surfaces: Zr(NMe₂)₄ dissociates at its bond to NMe₂", "what_changes": "the surface", "here": "bare monoclinic ZrO₂(-111)"}, {"series": "on bare monoclinic ZrO₂(-111): M(NMe₂)₄ dissociates at its bond to NMe₂", "what_changes": "the central atom M", "here": "Zr"}, {"series": "on bare monoclinic ZrO₂(-111): ZrL₄ dissociates at its bond to L", "what_changes": "the ligand L", "here": "NMe₂"}, {"series": "on bare monoclinic ZrO₂(-111): a precursor of Zr dissociates at its bond to NMe₂", "what_changes": "the rest of the precursor", "here": "Zr(NMe₂)₄"}], "method": {"slab": "The slab was cut from the bulk crystal, with 3 trilayers, of which the lowest is held. Its back is bare and relaxed. The cell has r²SCAN+rVV10's own lattice constants. For this record DFT relaxed all but the 36 held atoms of the slab's 108 (Zr₃₆O₇₂), in a periodic cell of 11.97 by 12.18 Å at 114° (1.33 nm²) that is 27.5 Å high. Any DFT that went into making the slab beforehand, as for its lattice constants, was done in our DFT code, another plane-wave PAW code.", "dft": "Plane-wave PAW DFT in VASP 6.6.1, with a cutoff of 500 eV, the Γ point alone, Gaussian smearing of 0.01 eV and a dipole correction. Each gas is one molecule in a box, at the same cutoff. The PAW datasets are VASP's C_GW_new, H_GW, N_GW_new, O_GW_new and Zr_sv_GW, whose projectors are applied in real space on slabs. Structures were converged on r²SCAN+rVV10's own forces, to 0.03 eV/Å unless a doubt says otherwise, by our optimiser, in which a learned potential only chooses the next point. Each energy is then a single point from a fresh start, with its total moment held at a whole number. Where a closed shell on a slab had orbitals that polarise easily, or a narrow gap, a start with opposed moments was tried too, and a triplet if that won, if the gap was narrow or, in r²SCAN+rVV10, if one atom had filled and empty levels close together. A molecule with a small gap was tried at other total moments. Other methods began from r²SCAN+rVV10's moments, and on a slab kept an open shell's total. The lowest state is given, and that search can miss a lower one. The values in HSE06-D3(BJ), rev-vdW-DF2 and RPBE are such single points on r²SCAN+rVV10's structures, and not those methods' own minima or saddles. RPBE has no dispersion term, so can put a state that dispersion binds, as it does a large adsorbed molecule, far too high. Short launches in RPBE start each run, seed its spins, and print the charges of r²SCAN+rVV10's orbitals, which they then hold still. Their energies and forces, of which VASP can warn, aren't used.", "search": "Paths were searched with the potential PET-MAD (PET-MAD-S 1.6, learned from r²SCAN without spin), with D3(BJ) added. From 16 choices of reacting atoms it relaxed 288 poses with the bonds half made, tried to climb from 39 of them to saddles, and drove the bonds from 52 other starts, and found 35 paths, repeats included. The choices were of these sorts: with the molecule's Zr brought to an O atom bonded to two Zr, and its N to a Zr atom bonded to six O, across the bond between those; with the molecule's Zr brought to an O atom bonded to two Zr, and its N to a Zr atom bonded to six O; with the molecule's Zr brought to an O atom bonded to three Zr, and its N to a Zr atom bonded to six O, across the bond between those; with the molecule's Zr brought to an O atom bonded to three Zr, and its N to a Zr atom bonded to six O; with the molecule's Zr brought to an O atom bonded to four Zr, and its N to a Zr atom bonded to six O; with the molecule's Zr brought to an O atom bonded to four Zr, and its N to a Zr atom bonded to six O, across the bond between those. A second learned potential made 186 further searches for saddles and relaxed 200 poses of the adsorbed gas. 5 of the lowest paths were then tried in DFT. The record gives one that runs downhill from the gas if there is one, and otherwise the lowest, preferring those without side reactions. Each saddle has a negative curvature in DFT, and was followed down on both sides. A lower path, or another reaction altogether, may exist. Any barrier between the gas and the path's start wasn't searched for in DFT.", "zero_point_terms": "They are harmonic, from the vibrations of 16 atoms at and around the reacting bonds, with all the others held. Each is for r²SCAN+rVV10's own states, and needn't suit a method whose value is between others. None is given for a value whose free molecule isn't wholly among those atoms. DFT's are from central differences of 0.03 Å, which soften the turning of an X–H, so that a free H₂'s or HF's reads up to about 200i cm⁻¹. "}, "known_errors": ["This sort of step missed our check against measurements. Against 2 measured activation energies of water's and methanol's sticking on Si(001), with zero-point terms added, r²SCAN+rVV10 was off by 0.45 eV on average (123% of their mean size), and too low in each. On the same structures the error was 0.27 eV (74%) in HSE06-D3(BJ), 0.33 eV (92%) in rev-vdW-DF2, 0.15 eV (40%) in RPBE. An apparent activation energy of sticking is only a rough measure of the saddle's energy from the gas. No precursor was checked. These checks, and any counts of repeated searches, are from calculations in our DFT code, another code. On our DFT code's structures for 81 cases, VASP's barriers and energies differed from that code's by a mean 0.016 eV in r²SCAN+rVV10 (1.4% of their mean size), by 0.009 eV or less in HSE06-D3(BJ) and RPBE (under 1%), and by 0.031 eV in rev-vdW-DF2 (3%). In the 38 quickest of 64 cases that were repeated whole, r²SCAN+rVV10's values differed by a median 0.013 eV (1%). But three of those searches ended with another path or site, and had values up to fourfold, or 1.5 eV, apart.", "In 97 random steps of this kind, searched with one potential, a second search with twice the tries found a path more than 0.1 eV lower, or one with no barrier, in 16, where barriers averaged 0.9 eV. Three slower ones hadn't ended, and neither search can find a mechanism that wasn't among its routes.", "In our DFT code, a finer k-mesh moved barriers and reaction energies by under 0.01 eV on average (under 1%), and by 0.17 eV at most.", "Energies are electronic ones, extrapolated to no smearing, with no zero-point, thermal or entropy terms and no spin–orbit coupling. They hold for this slab and coverage, and the slab's size wasn't varied for this case."], "doubts": ["Some of these results are doubtful; see the notes after them."], "reacting_bonds": {"site_and_mechanism": "with the molecule's Zr brought to an O atom bonded to three Zr, and its N to a Zr atom bonded to six O, across the bond between those", "bonds_to_form": ["Zr109–O104", "N111–Zr98"], "bonds_to_break": ["Zr109–N111"], "bonds_free_to_break_or_stay": ["O104–Zr98"]}, "outcome": "One saddle was found on the path.", "values": [{"quantity": "barrier, for a later part of the step", "definition": "The energy of the saddle less that of the adsorbed complex. The path itself starts 1.01 eV above the latter, and no barrier between those two was calculated.", "eV": {"r²SCAN+rVV10": 1.03, "HSE06-D3(BJ)": 1.1, "rev-vdW-DF2": 0.99, "RPBE": 0.85}}, {"quantity": "saddle's energy from the gas, for a later part of the step", "definition": "The energy of the saddle less that of the reactants apart. It's negative where the saddle lies below the gas's level.", "eV": {"r²SCAN+rVV10": -2.66, "HSE06-D3(BJ)": -2.87, "rev-vdW-DF2": -2.19, "RPBE": 0.85}, "agreement": "The slab's 3 methods with dispersion agree on the sign, and span 0.68 eV, or 26% of r²SCAN+rVV10's value. RPBE, without dispersion, has the opposite sign to r²SCAN+rVV10."}, {"quantity": "reverse barrier, for a part of the step", "definition": "The energy of the saddle less that of the path's end.", "eV": {"r²SCAN+rVV10": 0.31, "HSE06-D3(BJ)": 0.38, "rev-vdW-DF2": 0.32, "RPBE": 0.45}}, {"quantity": "adsorption energy", "definition": "The energy of the adsorbed complex less that of the reactants apart. It's negative where the gas binds, before it reacts. Only places near the reacting sites were searched.", "eV": {"r²SCAN+rVV10": -3.69, "HSE06-D3(BJ)": -3.97, "rev-vdW-DF2": -3.17, "RPBE": 0.01}, "agreement": "The slab's 3 methods with dispersion agree on the sign, and span 0.80 eV, or 22% of r²SCAN+rVV10's value."}, {"quantity": "reaction energy", "definition": "The energy of the path's end less that of the reactants apart. It's negative where the step releases energy. The product is the minimum in which this path ends, and may not be the lowest.", "eV": {"r²SCAN+rVV10": -2.97, "HSE06-D3(BJ)": -3.25, "rev-vdW-DF2": -2.51, "RPBE": 0.4}, "agreement": "The slab's 3 methods with dispersion agree on the sign, and span 0.74 eV, or 25% of r²SCAN+rVV10's value. RPBE, without dispersion, has the opposite sign to r²SCAN+rVV10."}, {"quantity": "reaction energy to the lowest product found", "definition": "The same equation's energy, to the lowest product of a separate search over sites and conformers, which a learned potential proposed and DFT relaxed. No path to that product was calculated. This case's series take this value. Its route or site, before it relaxed: with the molecule's Zr brought to an O atom bonded to two Zr, and its N to a Zr atom bonded to six O. In it Zr92 is bonded to N111, O104, O85, O95, O102, O80 and O71; O107 is bonded to Zr109, Zr83 and Zr97; Zr109 is bonded to O107, N120, N138, N129, O100 and O86; N111 is bonded to C112, C110 and Zr92.", "eV": {"r²SCAN+rVV10": -4.01, "HSE06-D3(BJ)": -4.38, "rev-vdW-DF2": -3.5, "RPBE": -0.45}, "agreement": "The slab's 3 methods with dispersion agree on the sign, and span 0.88 eV, or 22% of r²SCAN+rVV10's value. RPBE, without dispersion, has the same sign as r²SCAN+rVV10."}], "notes": ["No rate is given, since the barrier or the vibrations that were calculated don't support one.", "HSE06-D3(BJ)'s exact exchange is on VASP's coarser grid (PRECFOCK = Fast). "], "states": {"about": "All of these are r²SCAN+rVV10's, unless a key names another method. An atom's number is its place in the cell, and a bonded neighbour is any atom within about 1.3 times the sum of the covalent radii, which at a saddle can be a mere contact. Energies count from the surface before the step, with any arriving gas far away. An imaginary wavenumber is from DFT's curvature along a direction that the optimiser's model gave, so its size is roughly a lower limit. A slab's gap and edges are those of the whole thin slab at its k-points, surface states and underside included, so they aren't the material's own. Where a molecule has no bound empty level, its LUMO is a state of its box. The dipole is the whole cell's, and is positive where its positive end is on top. Bader's charges are from VASP's smooth valence density, in basins that critic2 found, and in tests lay up to 0.23 e from those of our DFT code (about 6% of Si's, and 10% of H's). ", "in_order": [{"state": "the surface before the step", "is": "a minimum", "lengths_Å": {"O104–Zr98": 2.27}, "bonded_neighbours_Å": {"Zr98": "O108 1.98, O74 2.00, O95 2.13, O77 2.26, O104 2.27, O101 2.28", "O104": "Zr92 2.08, Zr83 2.12, Zr98 2.27"}, "bader_charges_e": {"Zr98": 2.64, "O104": -1.33}, "gap_eV": {"r²SCAN+rVV10": 4.16, "HSE06-D3(BJ)": 5.25}, "band_edges_from_the_vacuum_eV": {"r²SCAN+rVV10": {"highest_filled": -6.88, "lowest_empty": -2.72}, "HSE06-D3(BJ)": {"highest_filled": -7.57, "lowest_empty": -2.32}}, "dipole_e_Å": 0.0}, {"state": "the arriving gas", "is": "a molecule of ZrC₈H₂₄N₄", "lengths_Å": {"Zr109–N111": 2.06}, "bonded_neighbours_Å": {"Zr109": "N129 2.06, N111 2.06, N138 2.06, N120 2.06", "N111": "C112 1.44, C110 1.45, Zr109 2.06"}, "bader_charges_e": {"Zr109": 2.34, "N111": -1.3}, "homo_lumo_gap_eV": {"r²SCAN+rVV10": 4.11, "HSE06-D3(BJ)": 4.74}}, {"state": "the adsorbed complex", "is": "a minimum off the path, the lowest that was found with the gas whole, which may lie at another site", "energy_eV": -3.69, "lengths_Å": {"Zr109–N111": 2.31, "Zr109–O107": 2.19, "N120–Zr97": 2.31}, "bonded_neighbours_Å": {"Zr97": "O94 2.07, O73 2.10, O107 2.17, O76 2.18, O103 2.18, O100 2.40, N120 2.31", "O107": "Zr83 2.07, Zr97 2.17, Zr109 2.19", "Zr109": "N138 2.07, N129 2.09, N120 2.25, N111 2.31, O107 2.19, O100 2.38", "N111": "C110 1.46, C112 1.47, Zr109 2.31, Zr93 2.35", "N120": "C119 1.46, C121 1.46, Zr109 2.25, Zr97 2.31"}, "bader_charges_e": {"Zr97": 2.64, "O107": -1.32, "Zr109": 2.49, "N111": -1.3, "N120": -1.32, "sum over the atoms from the gas": 0.1}, "gap_eV": {"r²SCAN+rVV10": 2.52, "HSE06-D3(BJ)": 3.45}, "dipole_e_Å": 0.39, "other_bonds_since_the_reactants": "Zr93–N111, Zr97–N120, O100–Zr109 and O107–Zr109 formed"}, {"state": "the path's start", "is": "a minimum", "energy_eV": -2.68, "lengths_Å": {"Zr109–O104": 2.15, "N111–Zr98": 2.47, "Zr109–N111": 2.52, "O104–Zr98": 2.57}, "other_bonds_since_the_reactants": "Zr89–N138 and O107–Zr109 formed, and Zr109–N138 parted"}, {"state": "the saddle", "is": "a saddle", "energy_eV": -2.66, "lengths_Å": {"Zr109–O104": 2.13, "N111–Zr98": 2.33, "Zr109–N111": 2.84, "O104–Zr98": 2.66}, "angles_deg": {"N111–Zr109–O104": 62, "Zr98–O104–Zr109": 124, "Zr109–N111–Zr98": 109, "O104–Zr98–N111": 64}, "bonded_neighbours_Å": {"Zr98": "O108 1.95, O95 2.16, O74 2.20, O101 2.24, O77 2.33, O104 2.66, N111 2.33", "O104": "Zr92 2.09, Zr109 2.13, Zr83 2.15, Zr98 2.66", "Zr109": "N120 2.07, N129 2.08, N138 2.44, N111 2.84, O104 2.13, O107 2.19", "N111": "C110 1.46, C112 1.47, Zr98 2.33, Zr109 2.84"}, "bader_charges_e": {"Zr98": 2.63, "O104": -1.35, "Zr109": 2.47, "N111": -1.26, "sum over the atoms from the gas": 0.05}, "gap_eV": {"r²SCAN+rVV10": 2.53, "HSE06-D3(BJ)": 3.46}, "dipole_e_Å": 0.38, "other_bonds_since_the_reactants": "Zr89–N138 and O107–Zr109 formed"}, {"state": "the path's end", "is": "a minimum", "energy_eV": -2.97, "lengths_Å": {"Zr109–O104": 2.15, "N111–Zr98": 2.09, "Zr109–N111": 3.98, "O104–Zr98": 2.97}, "bonded_neighbours_Å": {"Zr98": "O108 1.95, O95 2.17, O74 2.21, O101 2.24, O77 2.42, N111 2.09", "O104": "Zr92 2.14, Zr83 2.15, Zr109 2.15", "Zr109": "N120 2.07, N129 2.08, N138 2.26, O107 2.13, O104 2.15", "N111": "C110 1.44, C112 1.44, Zr98 2.09"}, "bader_charges_e": {"Zr98": 2.59, "O104": -1.34, "Zr109": 2.46, "N111": -1.26, "sum over the atoms from the gas": 0.14}, "gap_eV": {"r²SCAN+rVV10": 2.27, "HSE06-D3(BJ)": 3.17}, "dipole_e_Å": 0.39, "other_bonds_since_the_reactants": "Zr89–N138 and O107–Zr109 formed"}]}, "structures": {"about": "Positions in Å of the reacting groups and the atoms that hold them, with the vacuum along +z. The slab is periodic in its plane, so two bonded atoms may be printed a cell apart. The minima and saddles are r²SCAN+rVV10's.", "the path's start": "O74 6.01 6.33 12.41; O77 3.29 7.41 12.74; Zr83 2.14 9.21 13.18; Zr89 2.70 13.09 13.60; Zr92 5.25 10.78 13.56; O95 6.37 8.92 13.87; Zr98 5.09 7.20 14.17; O101 3.96 5.28 14.21; O104 3.88 9.46 14.43; O107 1.21 10.05 14.84; O108 6.70 6.36 14.89; Zr109 2.88 9.95 16.27; C110 2.54 6.71 16.40; N111 3.71 7.57 16.18; C112 4.67 7.26 17.25; H113 2.78 5.64 16.30; H114 2.11 6.84 17.41; H115 1.73 6.97 15.71; H116 4.26 7.49 18.25; H117 5.58 7.85 17.13; H118 4.96 6.20 17.24; C119 1.97 9.11 19.11; N120 1.54 9.48 17.78; C121 0.12 9.19 17.63; H122 1.72 8.06 19.34; H123 3.05 9.23 19.23; H124 1.48 9.73 19.88; H125 -0.22 9.39 16.61; H126 -0.48 9.80 18.33; H127 -0.10 8.14 17.86; C128 5.93 10.57 16.82; N129 4.56 10.57 17.32; C130 4.51 11.26 18.59; H131 6.04 9.90 15.97; H132 6.63 10.20 17.59; H133 6.27 11.58 16.53; H134 3.47 11.42 18.91; H135 5.01 10.68 19.38; H136 5.00 12.25 18.55; C137 3.43 13.41 16.52; N138 2.50 12.48 15.84; C139 1.19 12.74 16.43; H140 4.46 13.10 16.38; H141 3.31 14.45 16.16; H142 3.22 13.46 17.60; H143 0.43 12.03 16.09; H144 1.22 12.65 17.53; H145 0.82 13.76 16.22", "the saddle": "O74 6.02 6.31 12.41; O77 3.30 7.42 12.76; Zr83 2.13 9.21 13.20; Zr89 2.69 13.10 13.57; Zr92 5.24 10.77 13.57; O95 6.35 8.91 13.87; Zr98 5.11 7.18 14.20; O101 3.96 5.26 14.19; O104 3.84 9.51 14.47; O107 1.18 10.09 14.84; O108 6.73 6.34 14.89; Zr109 2.86 10.12 16.26; C110 2.71 6.67 16.43; N111 3.89 7.47 16.17; C112 4.83 7.23 17.27; H113 2.90 5.58 16.39; H114 2.27 6.88 17.41; H115 1.90 6.91 15.71; H116 4.42 7.56 18.23; H117 5.77 7.78 17.11; H118 5.10 6.17 17.36; C119 2.05 9.13 19.10; N120 1.58 9.52 17.78; C121 0.18 9.17 17.64; H122 1.84 8.07 19.30; H123 3.13 9.28 19.20; H124 1.55 9.72 19.89; H125 -0.19 9.40 16.64; H126 -0.43 9.70 18.38; H127 0.02 8.09 17.82; C128 5.94 10.60 16.82; N129 4.58 10.65 17.31; C130 4.54 11.34 18.58; H131 6.03 9.91 15.97; H132 6.63 10.21 17.59; H133 6.33 11.59 16.53; H134 3.51 11.52 18.91; H135 5.04 10.75 19.37; H136 5.04 12.32 18.54; C137 3.40 13.44 16.52; N138 2.47 12.49 15.87; C139 1.15 12.79 16.44; H140 4.43 13.14 16.38; H141 3.26 14.47 16.13; H142 3.20 13.52 17.60; H143 0.39 12.08 16.10; H144 1.17 12.73 17.54; H145 0.81 13.81 16.19", "the path's end": "O74 6.05 6.25 12.38; O77 3.29 7.45 12.81; Zr83 2.12 9.21 13.28; Zr89 2.67 13.14 13.51; Zr92 5.18 10.73 13.64; O95 6.30 8.90 13.87; Zr98 5.20 7.07 14.25; O101 3.93 5.23 14.20; O104 3.70 9.59 14.68; O107 1.09 10.20 14.87; O108 6.90 6.32 14.85; Zr109 2.65 10.65 16.24; C110 3.16 7.06 16.51; N111 4.57 7.17 16.24; C112 5.33 6.83 17.42; H113 2.85 6.02 16.78; H114 2.83 7.71 17.34; H115 2.55 7.36 15.65; H116 5.11 7.53 18.25; H117 6.40 6.88 17.20; H118 5.10 5.81 17.78; C119 2.08 9.52 19.13; N120 1.55 10.04 17.88; C121 0.11 9.84 17.85; H122 1.77 8.47 19.29; H123 3.17 9.54 19.14; H124 1.71 10.10 19.99; H125 -0.32 10.20 16.91; H126 -0.38 10.37 18.68; H127 -0.15 8.77 17.94; C128 5.86 10.40 16.83; N129 4.52 10.82 17.15; C130 4.51 11.62 18.37; H131 5.84 9.62 16.07; H132 6.37 9.96 17.71; H133 6.49 11.25 16.49; H134 3.50 11.95 18.63; H135 4.90 11.04 19.22; H136 5.14 12.52 18.27; C137 3.28 13.85 16.46; N138 2.35 12.86 15.88; C139 1.01 13.23 16.39; H140 4.31 13.52 16.31; H141 3.13 14.85 16.02; H142 3.11 13.97 17.54; H143 0.24 12.53 16.06; H144 1.00 13.24 17.49; H145 0.73 14.24 16.06"}, "notes_on_the_results": {"doubts": ["The path's start lies 1.01 eV above the adsorbed complex. No path up to it was converged, so a higher saddle may lie there. Or a much easier way may start from that complex.", "At the path's start Zr109–N111 parted already. No saddle was located for that, and one may lie higher.", "By the path's start, Zr89–N138 and O107–Zr109 formed, and Zr109–N138 parted too. The equation doesn't show that, and the energies include it.", "Another proposed path, which might be lower, came to nothing in DFT. The path has a hump, at which no saddle was found."]}, "run_times": ["search for the step's paths with the learned potential PET-MAD and D3(BJ) (145 atoms): 16,270 s on 16 vCPUs (AMD EPYC).", "first guesses at the step's saddles with the learned potential PET-MAD and D3(BJ) (145 atoms): 752 s on 16 vCPUs (AMD EPYC).", "searches for saddles and their ends with a learned potential, and not DFT, 3 runs (145 atoms): 38 to 369 s each on one shared H100.", "turning groups about their bonds, with no energies: 4 s on 4 vCPUs (AMD EPYC).", "relaxations with a learned potential, and not DFT, 2 runs (145 atoms): 67 to 79 s each on one shared H100.", "checks of the proposed structures with the learned potential PET-MAD and D3(BJ), 2 runs (145 atoms): 25 to 1,775 s each on 8 vCPUs (Intel Xeon).", "r²SCAN+rVV10 relaxation in VASP, with the learned potential PET-MAD choosing the steps, 9 runs (108 to 145 atoms): 442 to 1,415 s each on 32 vCPUs (AMD EPYC).", "r²SCAN+rVV10 single point in VASP, after a rough start in RPBE, 12 runs (108 to 145 atoms): 357 to 787 s each on 32 vCPUs (AMD EPYC, Intel Xeon).", "r²SCAN+rVV10 relaxation of a molecule in VASP, with the learned potential PET-MAD choosing the steps, 3 runs (37 atoms): 1,637 to 2,832 s each on 8 vCPUs (AMD EPYC, Intel Xeon).", "r²SCAN+rVV10 single point of a molecule in VASP, after a rough start in RPBE (37 atoms): 301 s on 8 vCPUs (Intel Xeon).", "r²SCAN+rVV10 search for saddles and their ends in VASP, with the learned potential PET-MAD choosing the steps (145 atoms): 57,067 s on 32 vCPUs (AMD EPYC).", "search for the lowest product with the learned potential PET-MAD and D3(BJ) (145 atoms): 810 s on 16 vCPUs (AMD EPYC).", "rev-vdW-DF2 single point in VASP, after a rough start in RPBE, 5 runs (108 to 145 atoms): 338 to 478 s each on 16 vCPUs (AMD EPYC, Intel Xeon).", "RPBE single point in VASP, after a rough start in RPBE, 5 runs (108 to 145 atoms): 245 to 380 s each on 16 vCPUs (AMD EPYC, Intel Xeon).", "HSE06-D3(BJ) single point in VASP, after a rough start in RPBE, 5 runs (108 to 145 atoms): 1,000 to 2,577 s each on 32 vCPUs (AMD EPYC, Intel Xeon).", "rev-vdW-DF2 single point of a molecule in VASP, after a rough start in RPBE (37 atoms): 6,648 s on 8 vCPUs (AMD EPYC).", "RPBE single point of a molecule in VASP, after a rough start in RPBE (37 atoms): 1,437 s on 8 vCPUs (AMD EPYC).", "HSE06-D3(BJ) single point of a molecule in VASP, after a rough start in RPBE (37 atoms): 253 s on 8 vCPUs (AMD EPYC).", "r²SCAN+rVV10 force constants by finite differences in VASP, 4 runs (108 to 145 atoms): 5,755 to 15,746 s each on 32 vCPUs (AMD EPYC, Intel Xeon).", "r²SCAN+rVV10 force constants by finite differences in VASP (37 atoms): 5,076 s on 8 vCPUs (AMD EPYC)."]}